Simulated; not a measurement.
{"title": "Selective deposition: H₂ [hydrogen] on what WCl₅ [tungsten pentachloride] leaves on Cu₂O(100) with 5.6 bridging OH per nm² (a model of copper's native oxide)", "notation": "A star marks what is bound to the surface. Where an atom is called the face's, it may be the fragment's.", "series": [{"series": "Selective deposition: H₂ [hydrogen] on what WCl₅ [tungsten pentachloride] leaves on each surface", "what_changes": "the surface"}, {"series": "Selective deposition: H₂ [hydrogen] on what each precursor leaves on Cu₂O(100) with 5.6 bridging OH per nm² (a model of copper's native oxide)", "what_changes": "the precursor"}, {"series": "Selective deposition: each co-reactant on what WCl₅ [tungsten pentachloride] leaves on Cu₂O(100) with 5.6 bridging OH per nm² (a model of copper's native oxide)", "what_changes": "the co-reactant"}], "method": {"slab": "The slab was cut from the bulk crystal, with 4 planes of Cu, and an H on each outer O of both sides, so that every Cu is Cu(I) with two bonds. The whole slab was relaxed, and its lower half then held. Three anneals of 1.5 ps from 550 K in r²SCAN+rVV10 found no lower form. It carries the product of the fastest first reaction that was found, O–H* + WCl₅ → O–WCl₄* + HCl. For this record DFT relaxed all but the 56 held atoms of the slab's 124 (Cu₆₄WH₁₅O₄₀Cl₄), in a periodic cell of 11.96 by 11.96 Å at 90° (1.43 nm²) that is 27.5 Å high.", "dft": "Plane-wave PAW DFT, with a cutoff of 540 eV (around which the plane waves fade out), the Γ point alone, Gaussian smearing of 0.01 eV and a dipole correction. Each gas is one molecule in a box, at the same cutoff. Structures were converged on r²SCAN+rVV10's own forces, to 0.03 eV/Å unless a doubt says otherwise, by our optimiser, in which a learned potential only chooses the next point. Each energy is then a single point with a search for lower electronic states, magnetic ones included. The values in HSE06-D3(BJ), optB88-vdW and rev-vdW-DF2 are such single points on r²SCAN+rVV10's structures, and not those methods' own minima or saddles. ωB97M-V was run only where r²SCAN+rVV10 gives the slab a gap of over 1.2 eV in all the states concerned.", "search_for_poses": "The bound state is the lowest unreacted one that the searches for reactions met, so only places near the reacting sites were tried.", "search_for_reactions": "The sorts of reaction were chosen by rule, from the molecule's groups and the face's sites. Each was searched with the potential PET-MAD (PET-MAD-S 1.6, learned from r²SCAN without spin), with D3(BJ) added, from many docked starts at a few sites of each kind, by climbing from half-made bonds and by driving them. A second search with a learned potential proposed further paths. DFT followed the likeliest paths of the likeliest sorts, going by their tops and by how firmly their products are held. A product is its own path's, and a lower one may lie at another site. A saddle has a negative curvature in DFT, and was followed down on both sides. No barrier was searched for between the gas, the bound state and a path's own start. A lower path, or another reaction altogether, may exist.", "warnings": "The optimiser's points go through the program's interface for dynamics, which can warn of a trajectory's energy whenever the search jumps to an unrelated structure. A real change of electronic state at a given structure shows against its single point, and is then listed as a doubt.", "states": "All of these are r²SCAN+rVV10's, unless a key names another method. An atom's number is its place in the cell, and a bonded neighbour is any atom within about 1.3 times the sum of the covalent radii, which at a saddle can be a mere contact. Energies count from the surface before the step, with any arriving gas far away. An imaginary wavenumber is from DFT's curvature along a direction that the optimiser's model gave, so its size is a lower limit. Atoms' moments are Hirshfeld's. A slab's gap and edges are those of the whole thin slab at its k-points, surface states and underside included, so they aren't the material's own. Where a molecule has no bound empty level, its LUMO is a state of its box. The dipole is the whole cell's, and is positive where its positive end is on top. Lists of vibrations hold the other atoms still, and so can give a smaller imaginary one. Positions are those of the molecule and the atoms that hold it, with the vacuum along +z."}, "known_errors": ["This method's transition states missed our check against measurements: r²SCAN+rVV10 put 18 of 19, mostly of small molecules on silicon and metals, lower against the gas than experiments do, and was off by 0.38 eV on average (76% of their mean size, or 3.7 decades in a rate at 250 °C), and rev-vdW-DF2 by 0.30 eV (59%). A second check judged r²SCAN+rVV10's mean errors by pass marks that we fixed beforehand. Its measurements are mostly of small molecules, and its desorptions mostly of weakly bound ones, near 200 K. The 55 free-energy barriers to desorption from metals were 22% off, mostly too high, which passes, but is no better than guessing one value for all (rev-vdW-DF2 was 30% off, mostly too low, and misses). Without Au and Ag r²SCAN+rVV10's error is 32%, which would miss. The 31 on bare oxides and graphite were 18% off, which passes (rev-vdW-DF2 was 29% off, and misses). The 20 prefactors of desorption were 1.5 decades off, mostly too high, which only just passes, but is no better than guessing one value for all. The 16 free-energy barriers to a first reaction on metals were 26% off, mostly too low, which misses (rev-vdW-DF2 was 26% off, mostly too low, and misses). The 14 free-energy barriers to a layer's decomposition on metals were 51% off, mostly too high, which misses, and is no better than guessing one value for all (rev-vdW-DF2 was 50% off, and misses). The worst was four times too high, in a perfect layer that left its fragments no free site, and 3 more layers gave no value. The 10 chances that a precursor reacts at a collision were 4.2 decades off, too high in 8, which misses, and is no better than guessing one value for all (rev-vdW-DF2 was 4.0 decades off, too high in 8, and misses). About half of those references are our estimates from the dose that saturates a face, whereas the calculation is for its best site. The 12 chances that H₂ or CH₄ reacts at a collision with a metal were 1.6 decades off, too high in 12, which passes (rev-vdW-DF2 was 1.0 decades off, too high in 10, and passes). The 43 full layers' densities were 27% off, which misses. On metals the outcome was right for 42 of 43 molecules that react on heating, and 18 of 27 that leave whole, which misses. Another 5 of its slowest cases hadn't ended. No rate was checked for a precursor of Mo, Ru or Hf, on a native oxide, or for any precursor on a layer.", "In r²SCAN+rVV10, 39 bound states moved by 0.02 eV on average (1% of the binding), and by 0.2 eV at most. The tops of 34 fastest reactions moved by 0.11 eV (11% of the barrier): four were lower by 0.1 to 0.5 eV, and three were higher, the worst by 0.8 and 1.2 eV. Once a slower reaction's top fell by 0.5 eV, which made it the fastest. Both searches share their potentials and their rules for sites, so they can miss the same path.", "Outside the rates, energies are electronic ones, extrapolated to no smearing, with no zero-point, thermal or entropy terms and no spin–orbit coupling. They hold for this slab and coverage, and the slab's size wasn't varied for this case.", "The face is one ideal slab, without steps, defects or impurities other than any that its description names, and it carries one such molecule in each cell.", "These are calculated steps on ideal slabs, and no forecast of whether or where a film grows, even where the methods agree. A rule that we built on such steps called 22 of 50 published cases of selective deposition rightly (44%), where always saying “no selectivity” gets 25."], "doubts": ["A real native oxide is disordered, can have Cu(II) at its top, and has the metal beneath it. This slab has none of those, and no Cu that lacks a bond."], "binding": {"value": {"quantity": "adsorption energy, which is negative where it binds. With its sign turned it's the barrier to desorption, if none lies in the way of adsorption", "eV": {"r²SCAN+rVV10": -0.08, "HSE06-D3(BJ)": 0.05, "optB88-vdW": 0.06, "rev-vdW-DF2": 0.09}, "agreement": "The slab's 4 methods with dispersion disagree on the sign, and span 0.17 eV, about a value near zero."}, "held_by": "no bond or hydrogen bond, going by distances", "shortest_distances_Å": {"its H to the face's W": 2.25}, "states": {"the surface alone": {"bonded_neighbours_Å": {"W120": "O97 1.80, Cl121 2.26, Cl122 2.28, Cl123 2.40, Cl124 2.40"}, "bader_charges_e": {"W120": 2.25}, "moments_muB": {"cell": 1.0, "W120": 1.05}, "gap_eV": {"r²SCAN+rVV10": 0.17, "HSE06-D3(BJ)": 0.66}, "band_edges_from_the_vacuum_eV": {"r²SCAN+rVV10": {"highest_filled": -5.06, "lowest_empty": -4.89}, "HSE06-D3(BJ)": {"highest_filled": -5.46, "lowest_empty": -4.8}}, "dipole_e_Å": -0.71}, "the free molecule": {"bonded_neighbours_Å": {"H125": "H126 0.74", "H126": "H125 0.74"}, "bader_charges_e": {"H125": 0.0, "H126": 0.0}, "homo_lumo_gap_eV": {"r²SCAN+rVV10": 10.91, "HSE06-D3(BJ)": 11.49}}, "the bound molecule": {"bonded_neighbours_Å": {"W120": "O97 1.82, Cl121 2.32, Cl122 2.35, Cl123 2.42, Cl124 2.42", "H125": "H126 0.76", "H126": "H125 0.76"}, "bader_charges_e": {"W120": 2.17, "H125": 0.01, "H126": 0.01, "sum over the atoms from the gas": 0.02}, "moments_muB": {"cell": 1.0, "W120": 1.34}, "gap_eV": {"r²SCAN+rVV10": 0.13, "HSE06-D3(BJ)": 0.44}, "dipole_e_Å": -0.61}}, "vibrations": {"method": "r²SCAN+rVV10, harmonic, with imaginary wavenumbers written as negative", "moving_atoms": "H2", "zero_point_energy_less_the_reactants_eV": 0.11, "wavenumbers_per_cm": [4131, 955, 492, 397, 267, -109]}, "positions_Å": "O97 3.03 5.98 14.70; W120 3.07 5.98 16.52; Cl121 0.80 5.98 17.02; Cl122 5.38 5.97 16.93; Cl123 3.07 3.56 16.63; Cl124 3.07 8.39 16.63; H125 3.49 5.89 18.74; H126 2.75 6.07 18.75"}, "reactions": [{"sort": "transfer of its hydrogen to the fragment's Cl", "equation": "WCl₄* + H₂ → WHCl₃* + HCl", "reacting_bonds": {"where_the_path's_search_began": "at the grafted W, with the molecule's hydrogen going straight to the Cl", "bonds_to_form": ["H126–Cl124", "W120–H125"], "bonds_to_break": ["H125–H126"], "bonds_free_to_break_or_stay": ["W120–Cl124"]}, "outcome": "Two saddles were found on the path.", "values": [{"quantity": "barrier, from the bound molecule to the highest saddle", "eV": {"r²SCAN+rVV10": 1.05, "HSE06-D3(BJ)": 1.15, "optB88-vdW": 1.18, "rev-vdW-DF2": 1.17}, "agreement": "The slab's 4 methods with dispersion span 0.13 eV, or 12% of r²SCAN+rVV10's value."}, {"quantity": "energy of the highest saddle, from the reactants apart", "eV": {"r²SCAN+rVV10": 0.97, "HSE06-D3(BJ)": 1.2, "optB88-vdW": 1.24, "rev-vdW-DF2": 1.26}, "agreement": "The slab's 4 methods with dispersion agree on the sign, and span 0.29 eV, or 30% of r²SCAN+rVV10's value."}, {"quantity": "reaction energy with all the products on the surface, from the reactants apart", "eV": {"r²SCAN+rVV10": 0.83, "HSE06-D3(BJ)": 0.66, "optB88-vdW": 0.89, "rev-vdW-DF2": 0.87}, "agreement": "The slab's 4 methods with dispersion agree on the sign, and span 0.23 eV, or 28% of r²SCAN+rVV10's value."}, {"quantity": "reaction energy with the by-product in the gas, from the reactants apart", "eV": {"r²SCAN+rVV10": 1.28, "HSE06-D3(BJ)": 1.08, "optB88-vdW": 1.33, "rev-vdW-DF2": 1.26}, "agreement": "The slab's 4 methods with dispersion agree on the sign, and span 0.25 eV, or 20% of r²SCAN+rVV10's value."}, {"quantity": "desorption energy of the by-product, which includes the surface's relaxation afterwards, with no barrier searched for", "eV": {"r²SCAN+rVV10": 0.45, "HSE06-D3(BJ)": 0.41, "optB88-vdW": 0.44, "rev-vdW-DF2": 0.39}, "agreement": "The slab's 4 methods with dispersion agree on the sign, and span 0.06 eV, or 13% of r²SCAN+rVV10's value."}], "states": [{"state": "the path's start", "is": "a minimum", "energy_eV": -0.03, "lengths_Å": {"H126–Cl124": 3.13, "W120–H125": 4.11, "H125–H126": 0.74, "W120–Cl124": 2.41}}, {"state": "saddle 1", "is": "a saddle", "energy_eV": 0.97, "lengths_Å": {"H126–Cl124": 2.52, "W120–H125": 2.53, "H125–H126": 0.75, "W120–Cl124": 4.35}, "angles_deg": {"H125–H126–Cl124": 173, "W120–Cl124–H126": 35, "H126–H125–W120": 97, "Cl124–W120–H125": 48}, "imaginary_wavenumber_per_cm": 141, "bonded_neighbours_Å": {"W120": "O97 1.81, Cl122 2.29, Cl121 2.30, Cl123 2.33", "Cl124": "Cu91 2.47, Cu81 2.62", "H125": "H126 0.75", "H126": "H125 0.75"}, "bader_charges_e": {"W120": 1.98, "Cl124": -0.7, "H125": -0.05, "H126": 0.05}, "moments_muB": {"cell": 1.0, "W120": 1.47, "Cu91": -0.21}, "gap_eV": {"r²SCAN+rVV10": 0.14, "HSE06-D3(BJ)": 0.65}, "dipole_e_Å": -0.68, "other_bonds_since_the_reactants": "Cu81–Cl124 and Cu91–Cl124 formed"}, {"state": "intermediate 1", "is": "a minimum", "energy_eV": 0.76, "lengths_Å": {"H126–Cl124": 2.12, "W120–H125": 1.9, "H125–H126": 0.81, "W120–Cl124": 3.89}, "other_bonds_since_the_reactants": "Cu81–Cl124 and W120–H126 formed"}, {"state": "saddle 2", "is": "a saddle", "energy_eV": 0.91, "lengths_Å": {"H126–Cl124": 1.49, "W120–H125": 1.78, "H125–H126": 1.05, "W120–Cl124": 3.81}, "angles_deg": {"H125–H126–Cl124": 174, "W120–Cl124–H126": 21, "H126–H125–W120": 119, "Cl124–W120–H125": 34}, "imaginary_wavenumber_per_cm": 76, "bonded_neighbours_Å": {"W120": "H125 1.78, O97 1.79, Cl121 2.27, Cl122 2.28, Cl123 2.40", "Cl124": "H126 1.49", "H125": "W120 1.78", "H126": "Cl124 1.49"}, "bader_charges_e": {"W120": 2.15, "Cl124": -0.53, "H125": -0.34, "H126": 0.34}, "moments_muB": {"cell": 1.0, "W120": 1.02}, "gap_eV": {"r²SCAN+rVV10": 0.17, "HSE06-D3(BJ)": 0.67}, "dipole_e_Å": -0.57}, {"state": "the path's end", "is": "a minimum", "energy_eV": 0.83, "lengths_Å": {"H126–Cl124": 1.32, "W120–H125": 1.71, "H125–H126": 1.53, "W120–Cl124": 3.9}, "bonded_neighbours_Å": {"W120": "H125 1.71, O97 1.78, Cl121 2.31, Cl123 2.33, Cl122 2.33", "Cl124": "H126 1.32", "H125": "W120 1.71", "H126": "Cl124 1.32"}, "bader_charges_e": {"W120": 2.17, "Cl124": -0.38, "H125": -0.33, "H126": 0.33}, "moments_muB": {"cell": 1.0, "W120": 0.8}, "gap_eV": {"r²SCAN+rVV10": 0.59, "HSE06-D3(BJ)": 1.45}, "dipole_e_Å": -0.47}, {"state": "the surface after the step", "is": "a minimum", "lengths_Å": {"W120–H125": 1.69}, "bonded_neighbours_Å": {"W120": "H125 1.69, O97 1.78, Cl121 2.32, Cl123 2.33, Cl122 2.34", "H125": "W120 1.69"}, "bader_charges_e": {"W120": 2.16, "H125": -0.29}, "moments_muB": {"cell": 1.0, "W120": 0.8}, "gap_eV": {"r²SCAN+rVV10": 0.68, "HSE06-D3(BJ)": 1.57}, "band_edges_from_the_vacuum_eV": {"r²SCAN+rVV10": {"highest_filled": -4.72, "lowest_empty": -4.04}, "HSE06-D3(BJ)": {"highest_filled": -5.35, "lowest_empty": -3.78}}, "dipole_e_Å": -0.46}, {"state": "the leaving gas", "is": "a molecule of HCl", "lengths_Å": {"H126–Cl124": 1.28}, "bonded_neighbours_Å": {"Cl124": "H126 1.28", "H126": "Cl124 1.28"}, "bader_charges_e": {"Cl124": -0.29, "H126": 0.29}, "homo_lumo_gap_eV": {"r²SCAN+rVV10": 7.77, "HSE06-D3(BJ)": 8.29}}], "vibrations_at_its_top": {"method": "r²SCAN+rVV10, harmonic, with imaginary wavenumbers written as negative", "moving_atoms": "H2Cl4W", "zero_point_energy_less_the_reactants_eV": 0.07, "wavenumbers_per_cm": [4200, 532, 401, 372, 361, 334, 322, 230, 206, 164, 154, 137, 120, 106, 102, 86, 69, 55, 42, 34, -149]}, "positions_Å": {"saddle 1": "Cu81 2.97 7.42 14.01; Cu91 2.70 10.46 13.92; O97 2.83 5.95 15.16; W120 3.26 4.85 16.54; Cl121 1.31 4.20 17.57; Cl122 5.36 5.44 17.22; Cl123 3.87 2.61 16.35; Cl124 3.14 9.16 15.97; H125 2.47 6.73 18.04; H126 2.69 7.29 17.59", "the surface after the step": "O97 2.87 6.06 15.04; W120 3.30 5.29 16.59; Cl121 1.17 4.74 17.33; Cl122 5.55 5.90 16.61; Cl123 3.92 3.08 16.95; H125 3.19 6.46 17.79"}}], "rates": {"about": "Rates are by transition-state theory, from each named method's energies on r²SCAN+rVV10's structures, with a value for each temperature. The spread is the range of the methods' logarithms. rev-vdW-DF2 and optB88-vdW are close kin, so their agreement shows little. Gases are ideal, with their translation, rigid rotation, symmetry number and spin. Calculated vibrations are r²SCAN+rVV10's harmonic ones, of the whole molecule and of the surface's light atoms that it engages. A small imaginary one counts as real, and any under 50 cm⁻¹ is raised to that. Every site is taken to cover 0.2 nm², to match the calculated one, to ignore its neighbours and to trap each molecule that strikes it while it's empty. Desorption follows from that by detailed balance. “At once” marks a constant over kT/h, about 10¹³ s⁻¹, where this theory fails and no spread is given. A reaction's rate is how fast an unreacted site is converted for good, if that were its only reaction. A product can fall back until its by-product leaves, or until a further step uses it up, which is assumed to take a second. Only the time that a site spends unreacted is counted, so a rate can exceed that step's. The rate includes the wait for a molecule, so it can't exceed the collisions, and methods that all reach that limit may still differ on the barrier. Tunnelling, other conformers and a weakly bound molecule's free gliding are left out, so the spread isn't the whole error. These are single steps on an ideal face, and not rates of growth.", "celsius": [150, 250, 350, 450], "gas_pressure_Pa": 10, "log10_collisions_with_a_site_per_second": [5.3, 5.2, 5.2, 5.1], "the_whole_molecule": {"vibrations": "calculated", "entropy_of_adsorption_J_per_mol_K_at_250_C_and_1_bar": -101, "desorption": {"log10_rate_constant_per_second": {"r²SCAN+rVV10": ["at once", "at once", "at once", "at once"], "rev-vdW-DF2": ["at once", "at once", "at once", "at once"], "optB88-vdW": ["at once", "at once", "at once", "at once"], "HSE06-D3(BJ)": ["at once", "at once", "at once", "at once"]}}, "log10_share_of_sites_taken_if_it_did_not_react": {"r²SCAN+rVV10": [-9.3, -9.3, -9.3, -9.3], "rev-vdW-DF2": [-11.3, -10.9, -10.7, -10.5], "optB88-vdW": [-11.0, -10.7, -10.4, -10.2], "HSE06-D3(BJ)": [-10.9, -10.6, -10.4, -10.2], "spread": [2.0, 1.6, 1.4, 1.2]}}, "reactions": [{"equation": "WCl₄* + H₂ → WHCl₃* + HCl", "vibrations": "calculated", "over_its_transition_state_from_the_bound_molecule": {"log10_prefactor_per_second_at_250_C": 13.1, "arrhenius_activation_energy_eV_at_250_C": {"r²SCAN+rVV10": 1.03, "rev-vdW-DF2": 1.15, "optB88-vdW": 1.16, "HSE06-D3(BJ)": 1.13}, "log10_rate_constant_per_second": {"r²SCAN+rVV10": [0.9, 3.2, 4.8, 6.0], "rev-vdW-DF2": [-0.6, 2.1, 3.8, 5.1], "optB88-vdW": [-0.7, 2.0, 3.8, 5.1], "HSE06-D3(BJ)": [-0.3, 2.3, 4.0, 5.3], "spread": [1.6, 1.2, 1.0, 0.9]}}, "log10_reverse_rate_constant_per_second": {"r²SCAN+rVV10": [11.6, 11.9, 12.1, 12.3], "rev-vdW-DF2": [8.6, 9.5, 10.1, 10.6], "optB88-vdW": [9.1, 9.9, 10.4, 10.9], "HSE06-D3(BJ)": [6.8, 8.0, 8.9, 9.5], "spread": [4.8, 3.9, 3.2, 2.8]}, "desorption_of_its_by_product": {"log10_prefactor_per_second_at_250_C": 14.9, "arrhenius_activation_energy_eV_at_250_C": {"r²SCAN+rVV10": 0.39, "rev-vdW-DF2": 0.32, "optB88-vdW": 0.38, "HSE06-D3(BJ)": 0.35}, "log10_rate_constant_per_second": {"r²SCAN+rVV10": [10.2, 11.1, 11.7, 12.1], "rev-vdW-DF2": [11.0, 11.7, 12.2, 12.6], "optB88-vdW": [10.4, 11.2, 11.8, 12.2], "HSE06-D3(BJ)": [10.7, 11.5, 12.0, 12.4], "spread": [0.8, 0.6, 0.5, 0.5]}}, "log10_chance_that_a_colliding_molecule_reacts_before_it_leaves": {"r²SCAN+rVV10": [-15.0, -12.1, -10.2, -8.9], "rev-vdW-DF2": [-17.1, -14.1, -12.0, -10.5], "optB88-vdW": [-16.9, -13.9, -11.9, -10.3], "HSE06-D3(BJ)": [-16.4, -13.5, -11.5, -10.1], "spread": [2.1, 2.0, 1.8, 1.6]}, "log10_rate_per_site_per_second": {"r²SCAN+rVV10": [-9.8, -6.9, -5.0, -3.7], "rev-vdW-DF2": [-11.9, -8.9, -6.8, -5.3], "optB88-vdW": [-11.7, -8.7, -6.7, -5.2], "HSE06-D3(BJ)": [-11.2, -8.3, -6.4, -4.9], "spread": [2.1, 2.0, 1.8, 1.6]}}]}, "notes_on_the_results": {"doubts": ["The fragment is taken as given. By r²SCAN+rVV10 at 250 °C and 10 Pa it forms at 10^4.1 s⁻¹ for each site."]}, "run_times": ["r²SCAN+rVV10 relaxation, with the learned potential PET-MAD choosing the steps, 4 runs (124 to 126 atoms): 278 to 535 s each on 16 vCPUs (AMD EPYC, Intel Xeon).", "r²SCAN+rVV10 single point, with a search for lower electronic states, 9 runs (124 to 126 atoms): 162 to 579 s each on 16 vCPUs (AMD EPYC, Intel Xeon).", "r²SCAN+rVV10 relaxation of a molecule in the DFT code, with the learned potential PET-MAD choosing the steps, 2 runs (2 atoms): 13 to 20 s each on 8 vCPUs (AMD EPYC).", "r²SCAN+rVV10 single point of a molecule in the DFT code, with a search for lower electronic states, 2 runs (2 atoms): 18 to 21 s each on 8 vCPUs (AMD EPYC).", "search for the step's paths with the learned potential PET-MAD and D3(BJ) (126 atoms): 1,575 s on 16 vCPUs (Intel Xeon).", "first guesses at the step's saddles with the learned potential PET-MAD and D3(BJ) (126 atoms): 341 s on 16 vCPUs (AMD EPYC).", "searches for saddles and their ends with a learned potential, and not DFT, 3 runs (126 atoms): 11 to 49 s each on one shared H100.", "turning groups about their bonds, with no energies: 2 s on 4 vCPUs (AMD EPYC).", "checks of the proposed structures with the learned potential PET-MAD and D3(BJ) (126 atoms): 214 s on 8 vCPUs (AMD EPYC).", "r²SCAN+rVV10 search for saddles and their ends in the DFT code, with the learned potential PET-MAD choosing the steps (126 atoms): 4,339 s on 32 vCPUs (AMD EPYC).", "anneals by molecular dynamics, and relaxations with a learned potential, and not DFT (124 atoms): 81 s on one shared H100.", "rev-vdW-DF2 single point of a molecule in the DFT code, with a search for lower electronic states, 2 runs (2 atoms): 9 to 10 s each on 8 vCPUs (AMD EPYC).", "optB88-vdW single point of a molecule in the DFT code, with a search for lower electronic states, 2 runs (2 atoms): 9 to 10 s each on 8 vCPUs (AMD EPYC).", "HSE06-D3(BJ) single point of a molecule in the DFT code, with a search for lower electronic states, 2 runs (2 atoms): 8 to 9 s each on 8 vCPUs (AMD EPYC).", "rev-vdW-DF2 single point, with a search for lower electronic states (124 atoms): 327 s on 16 vCPUs (Intel Xeon).", "optB88-vdW single point, with a search for lower electronic states (124 atoms): 387 s on 16 vCPUs (Intel Xeon).", "HSE06-D3(BJ) single point, with a search for lower electronic states (124 atoms): 1,112 s on 16 vCPUs (Intel Xeon).", "rev-vdW-DF2 single points on 5 structures in the DFT code, with a search for lower electronic states (126 atoms): 711 s on 16 vCPUs (AMD EPYC).", "optB88-vdW single points on 5 structures in the DFT code, with a search for lower electronic states (126 atoms): 845 s on 16 vCPUs (AMD EPYC).", "HSE06-D3(BJ) single points on 5 structures in the DFT code, with a search for lower electronic states (126 atoms): 7,412 s on 16 vCPUs (Intel Xeon).", "r²SCAN+rVV10 force constants by finite differences in the DFT code, 6 runs (124 to 126 atoms): 400 to 3,916 s each on 16 vCPUs (AMD EPYC, Intel Xeon).", "r²SCAN+rVV10 force constants by finite differences in the DFT code, 2 runs (2 atoms): 25 to 50 s each on 8 vCPUs (AMD EPYC)."]}